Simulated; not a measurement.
{"formula": "In2TiF8", "space_group": "C2/m", "property": "Bader charges", "method": {"name": "r²SCAN+U+rVV10 (U = 1.4 eV on Ti), with Bader's analysis of the density", "program": "our DFT code", "known_error": "In our tests on over 100 crystals, our DFT code's and VASP's mean charges of an element differed by 0.01 e in the median, and by about 0.3 e at most, in perchlorates, where our DFT code's match a calculation with all the electrons."}, "notes": ["Sites are numbered by element in the order of the structure's list, and are given only where an element's atoms differ by 0.05 e or more.", "A Bader charge is not an oxidation state: in a salt it's usually smaller, and in an alloy it also counts how the atoms share the space.", "Our own script averages the atoms' charges, and gives any maximum of the density on a bond between two like atoms of a non-metal or metalloid to those atoms.", "The remaining notes are on the crystal's structure and ground state.", "In our tests on five chlorides and bromides, the gap in r²SCAN with a U was up to 1.5 eV too narrow. We have tested no fluoride, whose gap may be several eV too narrow."], "structure": {"cell": {"a": 10.619, "b": 4.841, "c": 6.518, "beta": 93.16}, "sites": [["In", "4i", 0.1239, 0, 0.4779], ["Ti", "2a", 0, 0, 0], ["F", "4i", 0.1389, 0, 0.8278], ["F", "4i", 0.3133, 0, 0.4585], ["F", "8j", 0.0833, 0.2499, 0.1786]], "relaxed_in": "r²SCAN+U+rVV10 (U = 1.4 eV on Ti)", "starting_structure": "a calculated one from the Alexandria database"}, "values": {"mean_charges_e": {"In": 1.57, "Ti": 2.57, "F": -0.72}, "charges_of_unlike_sites_e": {"F1": -0.72, "F2": -0.75, "F3": -0.7}, "mean_basin_volumes_Å3": {"In": 16.0, "Ti": 6.5, "F": 15.2}}, "ground_state": {"method": "r²SCAN+U+rVV10", "program": "our DFT code", "energy_above_hull_meV_per_atom": 131, "magnetic_order": "none"}, "notes_on_the_results": {"notes": ["The basins leave out 4% of the cell, where the density is under 0.001 electrons per bohr³."]}, "run_times": {"this_property": ["Our DFT code, r²SCAN+U+rVV10 single point with Bader charges (11 atoms, 240 k-points): 12 s on 16 vCPUs (AMD EPYC)."]}}